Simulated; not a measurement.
{"formula": "FeHfF6", "space_group": "P-1", "property": "refractive index and optical absorption", "method": {"name": "r²SCAN+U by independent particles, moved to HSE06's gap, without excitons, local fields, phonons or spin–orbit coupling", "program": "dft", "known_error": "We have no test on magnets, and in our tests on 54 other crystals with direct gaps over 1.2 eV, it missed the refractive index measured below the gap by 3% on average."}, "notes": ["In a magnet one shift for all transitions is crude, and those within an ion's own shell, which colour many such crystals, are missing.", "The onsets share the error of HSE06's gap. In our tests on 44 magnetic insulators of 3d metals, HSE06 missed the measured gap, mostly an edge of absorption, by 0.7 eV on average, and was usually too wide.", "The remaining notes are on the crystal's structure and ground state.", "In our tests on five chlorides and bromides, the gap in r²SCAN with a U was up to 1.5 eV too narrow. We have tested no fluoride, whose gap may be several eV too narrow.", "r²SCAN+U can choose the wrong magnetic order, or give one to a crystal that really has none."], "caution": "The crystal's structure or ground state is in some doubt; see the notes after the results.", "values": {"refractive_index_at_long_wavelengths": 1.48, "electronic_permittivity": 2.19, "refractive_index_at_589_nm": 1.49, "refractive_index_at_589_nm_by_polarisation": {"at 56° from a": 1.48, "at 34° from a": 1.49, "at 34° from c": 1.5}, "birefringence_at_long_wavelengths": 0.011, "birefringence_at_589_nm": 0.013, "abbe_number": 67, "onset_of_direct_absorption_at_1_per_μm_eV": 5.22, "onset_above_band_gap_eV": 1.0, "onset_of_direct_absorption_at_10_per_μm_eV": 5.37, "direct_absorption_at_589_nm_per_μm": 0, "efficiency_of_an_ideal_solar_cell_0.5_μm_thick_by_direct_absorption_percent": 0.0}, "structure": {"cell": {"a": 5.382, "b": 5.456, "c": 5.663, "alpha": 62.07, "beta": 62.1, "gamma": 60.62}, "sites": [["Fe", "1a", 0, 0, 0], ["Hf", "1h", 0.5, 0.5, 0.5], ["F", "2i", 0.1576, 0.3515, 0.745], ["F", "2i", 0.2494, 0.837, 0.2554], ["F", "2i", 0.3538, 0.7474, 0.7413]], "relaxed_in": "r²SCAN+U (U = 2.5 eV on Fe)", "starting_structure": "a calculated one from the Open Quantum Materials Database"}, "ground_state": {"method": "r²SCAN+U", "program": "dft", "energy_above_hull_meV_per_atom": 15, "magnetic_order": "antiferromagnetic"}, "notes_on_the_results": {"notes": ["Every transition is moved up by 0.77 eV, which makes the least direct gap 4.26 eV, as in HSE06. The band gap in HSE06 is 4.22 eV, and without phonons nothing is absorbed between the two.", "The transition across r²SCAN+U's least direct gap is forbidden or nearly so: its Kane energy 2|p|²/m is under 0.01 eV. No transition at that point up to 3.0 eV higher has a mean Kane energy of 1 eV.", "Direct absorption that is under 1 per μm, but can still matter in a thick piece, begins at the least direct gap of 4.26 eV.", "Some polarisation reaches 1 per μm at 5.21 eV, and at 5.29 eV all of them do, a spread of 0.08 eV. The first polarisation lies at 36° from a and the last at 38° from b, 74° apart.", "Up to 11 eV, the mean ε₂, smoothed by 0.1 eV, has peaks of 0.34 at 5.4 eV, 0.57 at 7.5 eV, 1.3 at 9.0 eV and 4.3 at 10.0 eV.", "The remaining notes are on the crystal's structure and ground state.", "The crystal's relaxation moved far from the starting structure."]}, "run_times": {"this_property": ["HSE06 single point with band energies (16 atoms, 24 k-points, bands at 4 k-points, spin-polarised): 50 s on 16 vCPUs (AMD EPYC).", "r²SCAN+U single point with independent-particle optics (16 atoms, 196 k-points, 155 bands, k·p interpolation between the k-points, spin-polarised): 2.1 min on 16 vCPUs (Intel Xeon).", "r²SCAN+U single point with independent-particle optics (16 atoms, 196 k-points, 1 k-point for the optics, 47 empty bands, spin-polarised): 39 s on 16 vCPUs (AMD EPYC).", "Together these used 57 vCPU-minutes."]}}